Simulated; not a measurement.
{"film": "amorphous In–Ga–Zn oxide (In:Ga:Zn = 3:2:1)", "defect": "two H in an oxygen vacancy", "method": "Plane-wave PAW DFT in VASP 6.6.1, with the potentials In_d, Ga_d_GW, Zn, O and H, at 450 eV, in a periodic amorphous cell of about 72 metal atoms, made self-consistent at the one k-point (¼, ¼, ¼). Each run begins with a rough one in PBEsol, which in a charged cell gives a BRMIX warning, as it starts from neutral atoms. Every run is a single point at a structure that r²SCAN relaxed in our DFT code, in a cell that a learned potential had quenched. A defect's structure is a minimum from a search about one site. It needn't be the lowest there, nor its charge the stable one. The cell has one defect for about 100 O, and a uniform background cancels any charge. Its O are matched to the perfect film's by the least movement, which also names any vacant site, and a distance from the defect is from the nearest of that site and its H. r²SCAN and LAK are meta-GGAs, and HSE06 is a screened hybrid. A quadrupole coupling, as NMR sees it, is C_Q = eQV_zz/h, where V_zz is the largest principal value in size of the electric field gradient at the nucleus, with the atoms at rest and no spin. η is that tensor's asymmetry, from 0 to 1, and near 1 the sign of C_Q means little. Q is 2.85783 for ²H, −25.58 for ¹⁷O, 772 for ¹¹⁵In, 107 for ⁷¹Ga and 122 for ⁶⁷Zn, in mb (Pyykkö, Mol. Phys. 116, 1328, 2018), the last good to 8%. The cores are frozen, so their polarisation is left out. The atoms described are any H, any hydroxyl's O, the nearest metal to any H on metal and, where electrons are trapped, the nearby metal or pair of metals whose spheres gain most s electrons in r²SCAN. Beside an H, those must also match the metals that hold the electrons in our DFT code. If that leaves no O or no metal, the most changed one is added, which is that within 4 Å whose 1s level the defect moves most, up or down. In, Ga and Zn count as bonded to O within 2.65, 2.35 and 2.5 Å, and to H within 2.45, 2.2 and 2.25, and H to O within 1.3.", "film's_making": "The film is modelled by 8 cubic, periodic and stoichiometric cells of 174 atoms, with no surface and no hydrogen of their own. A learned potential cooled each from a melt, at 10 K/ps from 1,900 to 700 K, at no pressure. r²SCAN relaxed the cells to zero pressure, though a cube keeps a shear stress of about 1 GPa, and aged them: it put a vacancy (neutral, and +2) or a proton at each O, or a hydride beside each metal atom, relaxed, undid that and relaxed again, and kept any form that was over 0.04 eV lower with no O–O or metal–metal bond. A wider search can still find lower ones. A sputtered or ALD film isn't made so, and its structure may differ.", "known_errors": "Against PySCF's r²SCAN with all electrons in 11 small molecules, the gradients at In, Ga and Zn were on average 10 to 12% too small with the usual potentials, and 2 to 4% with semicore ones, which free the next s and p shells. With either they were about 4% too small at O, and 3% too large at H. In four cells of amorphous InGaZnO₄, semicore potentials raised In's by 10%, Ga's by 9% and Zn's by 4%. No value here is corrected for that. In five defects' cells with the usual potentials, a cutoff of 600 eV or four k-points moved an element's in r²SCAN by under 1% on average. No larger cell was tried, and no second code has repeated a film.", "lab_check": "Against seven measured couplings of Zn, Ga and O in crystalline oxides and hydroxides, r²SCAN's median miss was 20%, which misses our bar of 15%, LAK's 20% and HSE06's 18%. r²SCAN's were 20 to 26% too small at three Ga, 43% at the one Zn, and up to 17% too large at three O. With semicore potentials, which we tried afterwards, its median miss was 18%. We found none at In or H, or in a film.", "series": "Quadrupole couplings: pairs of H in oxygen vacancies in amorphous In–Ga–Zn oxide (In:Ga:Zn = 3:2:1)", "cell": {"name": "cell 4, site 122", "atoms_with_no_defect": "In36 Ga24 Zn12 O102", "side_Å": 13.03, "film's_density_g/cm³": 6.15}, "charge": "0", "hydrogen_is": "two H on metals", "metals_about_the_vacant_site_in_the_perfect_film": "In3Ga", "atoms_within_4_Å_of_the_defect_or_described_below,_by_their_numbers_in_this_cell,_xyz_in_Å": "the vacant site: -0.70 -0.25 0.49; H 173: 0.00 0.00 0.00; H 174: -1.65 -0.64 1.18; In 19: -2.10 0.82 2.05; In 35: -0.92 0.88 -1.23; Ga 46: 1.22 -1.38 0.32; In 12: -2.44 -1.89 0.02; O 139: 0.09 -2.23 -0.92; O 131: 2.43 -0.02 0.01; O 88: -1.71 -3.09 1.51; O 149: 0.74 -1.68 2.06; O 147: 0.49 2.51 -0.64; O 145: -4.27 -0.85 0.46; O 80: -1.41 -0.04 3.85; O 171: -2.61 -0.35 -1.52; O 99: -2.64 1.82 0.15; In 14: 2.15 1.42 -1.38; O 135: 0.77 0.34 -2.82; O 91: -0.82 2.28 2.52; Ga 58: -4.14 0.77 -0.45; O 126: 1.54 0.80 2.95; Ga 59: -2.46 -1.38 4.46; O 158: -3.92 1.29 2.99; O 90: -4.10 -1.71 3.58; In 32: 0.00 -3.49 2.81; In 24: -5.21 -0.30 2.25; O 143: -1.25 2.12 -2.86; In 1: 0.26 3.55 1.42; In 0: 0.46 -1.81 -3.37; O 89: 2.92 -2.47 0.46; Ga 47: 1.79 -1.00 3.43; O 156: -2.89 -3.11 -1.63", "nuclei": [{"nucleus": "²H of atom 173", "is": "an H on metal", "neighbours_(and_how_many_O_each_metal_has)": "In at 1.77 Å (5 O), Ga at 1.87 Å (4 O); nearest O at 2.42 and 2.43 Å; H at 2.13 Å", "C_Q_MHz": {"r²SCAN": 0.073, "LAK": 0.076, "HSE06": 0.076}, "η": {"r²SCAN": 0.1, "LAK": 0.09, "HSE06": 0.11}}, {"nucleus": "²H of atom 174", "is": "an H on metal", "neighbours_(and_how_many_O_each_metal_has)": "In at 1.75 Å (4 O), In at 1.88 Å (4 O); nearest O at 2.48 and 2.73 Å; H at 2.13 Å", "C_Q_MHz": {"r²SCAN": 0.084, "LAK": 0.087, "HSE06": 0.086}, "η": {"r²SCAN": 0.12, "LAK": 0.12, "HSE06": 0.13}}, {"nucleus": "¹⁷O of atom 126", "is": "the most changed O within 4 Å", "neighbours_(and_how_many_O_each_metal_has)": "Ga at 1.82 Å (4 O), Ga at 1.88 Å (5 O), In at 2.10 Å (6 O)", "from_the_defect_Å": 3.42, "in_the_perfect_film": "Ga at 1.82 Å (4 O), Ga at 1.83 Å (4 O), In at 2.11 Å (6 O)", "moved_from_there_Å": 0.13, "in_the_perfect_film_in_r²SCAN": {"C_Q_MHz": 3.63, "η": 0.85}, "C_Q_MHz": {"r²SCAN": 3.72, "LAK": 3.43, "HSE06": 3.93}, "η": {"r²SCAN": 0.91, "LAK": 0.96, "HSE06": 0.87}}, {"nucleus": "¹¹⁵In of atom 35", "is": "the nearest metal to an H on metal", "neighbours": "O at 2.07, 2.12, 2.23, 2.39 and 2.39 Å; H at 1.77 Å; nearest metal In at 3.12 Å", "from_the_defect_Å": 1.77, "in_the_perfect_film": "O at 2.09, 2.12, 2.13, 2.16, 2.32 and 2.36 Å; nearest metal In at 3.12 Å", "moved_from_there_Å": 0.07, "in_the_perfect_film_in_r²SCAN": {"C_Q_MHz": 318, "η": 0.48}, "C_Q_MHz": {"r²SCAN": 405, "LAK": 402, "HSE06": 422}, "η": {"r²SCAN": 0.81, "LAK": 0.81, "HSE06": 0.8}}, {"nucleus": "¹¹⁵In of atom 19", "is": "the nearest metal to an H on metal", "neighbours": "O at 2.01, 2.10, 2.11 and 2.21 Å; H at 1.75 Å; nearest metal In at 3.16 Å", "from_the_defect_Å": 1.75, "in_the_perfect_film": "O at 2.04, 2.09, 2.19, 2.20, 2.22 and 2.31 Å; nearest metal Ga at 3.03 Å", "moved_from_there_Å": 0.18, "in_the_perfect_film_in_r²SCAN": {"C_Q_MHz": 106, "η": 0.8}, "C_Q_MHz": {"r²SCAN": -175, "LAK": -177, "HSE06": -181}, "η": {"r²SCAN": 0.07, "LAK": 0.06, "HSE06": 0.07}}], "other_atoms_within_4_Å": {"columns": "the atom (and its neighbours), its distance from the defect in Å, C_Q in MHz in the perfect film in r²SCAN, the same here in r²SCAN, LAK and HSE06, and η here in r²SCAN", "rows": ["Ga 46 (4 O and 1 H, was 5 O) 1.87 16.3 19.5 19.8 20.8 0.46", "In 12 (4 O and 1 H, was 6 O) 1.88 234 341 338 357 0.38", "O 139 (InGa2, was In2Ga2) 2.42 -3.24 -3.39 3.24 -3.56 0.98", "O 131 (In2Ga) 2.43 5.21 4.83 4.41 5.15 0.38", "O 88 (In2Ga) 2.48 5.04 4.99 4.55 5.24 0.48", "O 149 (InGa2) 2.57 6.41 5.17 4.86 5.37 0.70", "O 147 (In4) 2.63 -1.68 1.84 1.69 1.97 0.98", "O 145 (In2Ga, was In3Ga) 2.73 1.51 4.22 3.88 4.40 0.37", "O 80 (In2Ga) 2.75 5.32 5.12 4.73 5.34 0.77", "O 171 (In3Ga) 2.77 2.62 -2.02 -1.91 -2.13 0.47", "O 99 (In3Ga) 2.84 -1.99 -1.90 1.80 -2.00 0.95", "In 14 (5 O) 2.92 209 189 188 198 0.95", "O 135 (In3Ga) 2.95 4.57 4.81 4.61 4.95 0.43", "O 91 (In3) 3.25 4.44 4.71 4.32 4.99 0.47", "Ga 58 (5 O) 3.29 -25.8 -29.5 -29.7 -30.7 0.47", "Ga 59 (4 O) 3.46 -10.8 -11.4 -11.4 -11.9 0.58", "O 158 (In3Zn) 3.49 -2.60 3.64 3.39 3.85 0.88", "O 90 (InGaZn2) 3.59 3.90 3.06 -2.85 3.20 0.96", "In 32 (6 O) 3.68 -166 -164 -163 -174 0.86", "In 24 (6 O) 3.73 -135 -228 -226 -239 0.41", "O 143 (In3) 3.77 2.15 2.43 2.30 2.55 0.45", "In 1 (5 O) 3.83 87 82 81 86 0.55", "In 0 (6 O) 3.85 -322 -296 -295 -311 0.67", "O 89 (In2Ga2) 3.85 1.86 -1.27 -1.27 -1.24 0.68", "Ga 47 (5 O, was 4 O) 3.93 12.7 -8.1 -8.0 -8.3 0.33", "O 156 (In2Ga) 3.94 4.52 4.35 4.03 4.57 0.30"]}, "run_times": ["r²SCAN ground state, with core levels and field gradients, in VASP, 2 runs (174 to 175 atoms): 417 to 548 s each on 16 vCPUs (AMD EPYC).", "LAK ground state, with core levels and field gradients, in VASP (175 atoms): 597 s on 16 vCPUs (AMD EPYC).", "HSE06 ground state, with core levels and field gradients, in VASP (175 atoms): 2,428 s on 16 vCPUs (Intel Xeon)."]}